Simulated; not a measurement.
{"formula": "MgZn3O4", "space_group": "Cm", "property": "point defect", "of": {"defect": "O vacancy", "site": ["O", "2a", 0.3064, 0, 0.3042]}, "method": {"name": "r²SCAN supercell at one k-point, searched from several starting structures in PBEsol, corrected for its size, and set against HSE06's band edges", "program": "VASP 6.6.1, with our DFT code for the band edges and the permittivity, and pydefect 0.10.1 for the correction", "known_error": "Seven anion vacancies' levels were 0.6 eV from measured ones on average; formation energies were 0.5 eV off for Schottky and Frenkel pairs, nearly all in halides, and a like calculation of neutral oxygen vacancies was 0.8 eV off."}, "notes": ["The remaining notes are on the crystal's structure and ground state.", "The gap of an oxide of Zn, Cd, In or tetravalent Sn in r²SCAN is often half the real one."], "caution": "Some of these results are doubtful; see the notes after them.", "structure": {"cell": {"a": 11.784, "b": 3.25, "c": 5.609, "beta": 118.43}, "sites": [["Mg", "2a", 0, 0, 0], ["Zn", "2a", 0.2474, 0, 0.9094], ["Zn", "2a", 0.4985, 0, 0.495], ["Zn", "2a", 0.7481, 0, 0.4147], ["O", "2a", 0.0565, 0, 0.7219], ["O", "2a", 0.3064, 0, 0.3042], ["O", "2a", 0.5571, 0, 0.2204], ["O", "2a", 0.8096, 0, 0.8084]], "relaxed_in": "r²SCAN", "starting_structure": "a calculated one from the Materials Project"}, "values": {"host_band_gap_eV": 3.08, "stable_charges": [2, 0], "further_charges_may_be_stable": true, "transition_levels": [{"charges": "+2/0", "above_valence_band_eV": 1.72, "below_conduction_band_eV": 1.35}], "formation_energy_with_fermi_level_at_valence_band_top_eV": {"+2": -2.64, "+1": -0.71, "0": 0.8}, "formation_energy_with_fermi_level_in_mid_gap_eV": 0.43, "growth_for_these_energies": {"favours_the_defect": "most", "chemical_potentials_from_elements_at_0_K_eV": {"O": -3.27}, "in_equilibrium_with": ["the phases into which the crystal would decompose, in its place", "elemental Zn", "solid MgO from the Materials Project"]}, "opposite_growth": {"chemical_potentials_from_elements_at_0_K_eV": {"O": -1.1}, "in_equilibrium_with": ["the phases into which the crystal would decompose, in its place", "O₂ gas at 1000 K and 1 bar"], "adds_to_formation_energy_eV": 2.17}, "capture_of_a_carrier": {"charge_before": 1, "captures": "electron", "zero_phonon_line_eV": 1.56, "relaxation_energy_eV": 1.09, "mean_phonon_energy_meV": 28, "huang_rhys_factor": 39.4, "classical_barrier_to_nonradiative_capture_eV": 0.05, "emission_peak_if_radiative_eV": null, "emission_width_at_300_K_eV": null}}, "ground_state": {"method": "r²SCAN", "program": "our DFT code", "energy_above_hull_meV_per_atom": 25, "magnetic_order": "none"}, "notes_on_the_results": {"notes": ["Charges from +2 to 0 were calculated, in a supercell of 72 atoms whose images lie 9.8 Å apart. There, at one mean-value k-point, away from Γ, VASP relaxed nine defect structures with PBEsol, and then, with r²SCAN, the best at each charge that the defect held. A relaxation stops, often at its first step in the second functional, once it is predicted to gain under 4 meV more in the first or 8 meV in the second, and that gain is counted. One that runs out of steps may have up to 50 meV left. The size correction (after Kumagai and Oba) uses a static permittivity of 7.6 to 8.6 by axis. Of three sites it is on the one that is lowest at a charge of +2, by 0.35 and 1.14 eV in PBEsol. Its other charges were started only there, and on another site its levels may differ. Of the four sites that O has, only three were calculated.", "Aligned by the mean electrostatic potential, HSE06's valence-band top lies 0.92 eV below r²SCAN's, and its conduction-band bottom 0.34 eV above r²SCAN's, whose gap is 1.81 eV with the supercell's settings. Unless it is said below, a deep level stays put while those edges move, so its depth changes by that edge's shift.", "The level (+2/0) takes more than one electron at once (negative U), and there the charge +1 lies 0.21 eV higher.", "At a charge of +2, its 4 nearest Zn (at first 1.98 Å away) move about 0.4 Å outwards. At a charge of 0, its 4 nearest Zn (at first 1.98 Å away) move about 0.25 Å inwards.", "These energies put the crystal 25 meV per atom above its competing phases of other formulas, which is within the functional's error, so it is taken as level with them, which narrows the chemical potentials' range or fixes them.", "At a charge of +1 the defect can capture an electron from the conduction-band bottom, which frees 1.56 eV. The atoms then move, by 5.3 amu^½ Å in mass-weighted distance, and give 1.09 eV to phonons, so the emission peaks at 0.48 eV. Of that relaxation, 0.25 eV is the correction for the cell's size, mostly for the ions' polarisation beyond it. The motion and its forces are only those within the cell. By the forces that set off that motion, the phonons' mean energy is 28 meV, and so the Huang–Rhys factor is 39. That makes the band 0.41 eV wide at half its height in the cold, and 0.58 eV at 300 K. The two states' parabolas cross 0.05 eV up, which is the classical barrier to capture without light. Any error in HSE06's gap passes into these energies. This capture is at the level (+1/0), 1.51 eV above the valence-band top and 1.56 eV below the conduction-band bottom. That isn't among the levels above, since the state at a charge of +1 misses being stable by 0.21 eV where it comes nearest. In that state, with one unpaired electron, its 4 nearest Zn (at first 1.98 Å away) move about 0.1 Å outwards. Stiff modes rule the phonons' mean energy, so the Huang–Rhys factor is a lower bound. By these energies so much of what the capture frees goes to phonons that it would hardly give light, so its peak and width are only for information. In our tests in GaN, this method's emission peaks were 0.15 to 0.9 eV too low.", "No run was made at a negative charge, since the search stops where PBEsol shows no level of the defect's own for more electrons, so such a state isn't ruled out.", "O₂ is taken as no richer than at 1000 K and 1 bar, and all else is at 0 K. With the Fermi level less than 1.32 eV above the valence-band top its energy is below zero, so it would form until it had pushed the Fermi level back.", "HSE06 often makes so wide a gap too narrow, by a few tenths of an eV or, in the widest, by over 2 eV, so levels may lie further from one edge or both than is given, and one just inside the true gap may be missed. The edges' error also passes into the formation energies of charged states, and of those with a shallow or localised carrier."]}, "run_times": {"this_property": ["Our DFT code, r²SCAN single point (8 atoms, 96 k-points): 5 s on 4 vCPUs (AMD EPYC 9R45).", "Our DFT code, HSE06 single point with band energies (8 atoms, 108 k-points, bands at 1 k-point): 26 s on 16 vCPUs (AMD EPYC).", "Our DFT code, r²SCAN single point with band energies (8 atoms, 225 k-points, bands at 4 k-points): 7 s on 4 vCPUs (Intel Xeon 6975P-C).", "Our DFT code, r²SCAN DFPT Γ-point phonons, permittivity and Born charges with their ground state (8 atoms, 160 k-points, further k-points of its own for the field's response): 1.8 min on 4 vCPUs (AMD EPYC 9R45).", "pydefect, finite-size charge corrections, 9 runs: 2 s each on 4 vCPUs, summing to 18 s.", "Its runs, timed or not, include those on the perfect crystal, and any on an element, but not those behind its hull of competing phases."]}}